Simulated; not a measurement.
{"formula": "BaPb(SO4)2", "space_group": "Pmc2_1", "property": "effective masses", "method": {"name": "r²SCAN without spin–orbit coupling or phonons, as the bare bands' conductivity masses, averaged over each edge's carriers at 300 K", "program": "The DFT code and BoltzTraP2 26.3.1"}, "notes": ["A carrier's mass is the harmonic mean over directions.", "The distance to the next band is the least at one k-point, among the states within 0.1 eV of the edge.", "Spin–orbit coupling on its heavy atoms can change the masses markedly.", "Coordinates of k are in the reciprocal axes of the conventional cell.", "The remaining notes are on the crystal's structure and ground state.", "The gap in r²SCAN is typically 20 to 30% too narrow, by our tests.", "With spin–orbit coupling a gap in r²SCAN is usually too narrow, so it needn't be nearer the real one than the gap without."], "caution": "Some of these results are doubtful; see the notes after them.", "values": {"electron_mass_mₑ": 1.1, "electron_masses_by_direction_mₑ": {"along c": 0.75, "along a": 0.81, "along b": 4.8}, "electron_density_of_states_mass_mₑ": 1.3, "effective_density_of_conduction_states_at_300_K_per_cm3": 3.8e+19, "conduction_bottom_at": "zone-boundary point k = (0.5, 0.5, 0)", "distance_to_the_next_conduction_band_eV": 0.8, "hole_mass_mₑ": 7.5, "hole_masses_by_direction_mₑ": {"along c": 4.3, "along b": 11, "along a": 13}, "hole_density_of_states_mass_mₑ": 6.8, "effective_density_of_valence_states_at_300_K_per_cm3": 4.5e+20, "valence_top_at": "zone-boundary point k = (0.5, 0, 0)", "distance_to_the_next_valence_band_eV": 0.0}, "structure": {"cell": {"a": 5.452, "b": 7.008, "c": 8.679}, "sites": [["Ba", "2a", 0, 0.0851, 0], ["Pb", "2b", 0.5, 0.4048, 0.358], ["S", "2a", 0, 0.4327, 0.6076], ["S", "2b", 0.5, 0.0607, 0.7426], ["O", "2a", 0, 0.3182, 0.4638], ["O", "2a", 0, 0.3118, 0.7445], ["O", "2b", 0.5, 0.1391, 0.5854], ["O", "2b", 0.5, 0.2108, 0.8623], ["O", "4c", 0.2226, 0.4422, 0.1057], ["O", "4c", 0.2814, 0.0645, 0.264]], "relaxed_in": "r²SCAN", "starting_structure": "a calculated one from the Materials Project"}, "ground_state": {"method": "r²SCAN", "program": "dft", "energy_above_hull_meV_per_atom": 5, "magnetic_order": "none"}, "notes_on_the_results": {"on_the_method": {"known_error": "We have no test on bands as narrow as its holes', whose masses depend strongly on the functional, and whose real carriers often hop as small polarons."}}, "run_times": {"this_property": ["r²SCAN single point with band energies, 5 runs (24 atoms, 36 k-points): from 15 s (bands at 39 k-points) to 96 s (bands at 320 k-points) on 16 vCPUs (Intel Xeon), summing to 4.6 min.", "BoltzTraP2, band interpolation and Boltzmann transport (24 atoms, 11 bands, 468 irreducible k-points): 4 s on 4 vCPUs (AMD EPYC).", "Together these used 74 vCPU-minutes."]}}